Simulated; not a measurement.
{"formula": "Y2H2IBr3", "space_group": "P3m1", "property": "refractive index and optical absorption", "method": {"name": "r²SCAN with spin–orbit coupling, by independent particles, with the shift that would give HSE06's gap without the coupling, and without excitons, local fields or phonons", "program": "dft", "known_error": "In our tests it missed 15 measured gaps of compounds of Tl, Pb or Bi by 0.4 eV on average, mostly too low, and eight refractive indices were 4% too high."}, "notes": ["Each transition is smeared by 0.1 eV, which limits how well an onset is placed.", "Local fields would lower the index and the absorption most for light polarised perpendicular to its layers. In our tests on four layered semiconductors, that index less the one within the layers was 0.2 to 0.6 too high, so a large birefringence may be half the real one, and a small one many times too small or of the wrong sign.", "The onsets rest on HSE06's gap, which is too narrow in such halides, and leave out excitons, which lower a real edge and so take back part of that error. In our tests on five, that gap lay from 1.5 eV under the measured edge of absorption to 0.3 above it.", "The remaining notes are on the crystal's structure and ground state.", "The gap of a halide in r²SCAN+rVV10 is typically 25 to 35% too narrow, by our tests.", "With spin–orbit coupling a gap in r²SCAN+rVV10 is usually too narrow, so it needn't be nearer the real one than the gap without."], "structure": {"cell": {"a": 3.862, "c": 14.352}, "sites": [["Y", "1a", 0, 0, 0], ["Y", "1a", 0, 0, 0.4835], ["H", "1b", "1/3", "2/3", 0.4837], ["H", "1c", "2/3", "1/3", 0.9975], ["I", "1b", "1/3", "2/3", 0.8497], ["Br", "1b", "1/3", "2/3", 0.1314], ["Br", "1c", "2/3", "1/3", 0.3516], ["Br", "1c", "2/3", "1/3", 0.6158]], "relaxed_in": "r²SCAN+rVV10", "starting_structure": "a calculated one from the Open Quantum Materials Database"}, "values": {"refractive_index_at_long_wavelengths": 2.15, "electronic_permittivity": 4.61, "refractive_index_at_589_nm": 2.22, "refractive_index_at_589_nm_by_polarisation": {"across c": 2.25, "along c": 2.17}, "birefringence_at_long_wavelengths": 0.06, "birefringence_at_589_nm": 0.076, "abbe_number": 20, "onset_of_direct_absorption_at_1_per_μm_eV": 3.97, "onset_above_band_gap_eV": 0.22, "onset_of_direct_absorption_at_10_per_μm_eV": 4.29, "direct_absorption_at_589_nm_per_μm": 0, "efficiency_of_an_ideal_solar_cell_0.5_μm_thick_by_direct_absorption_percent": 0.1}, "ground_state": {"method": "r²SCAN+rVV10", "program": "dft", "energy_above_hull_meV_per_atom": 6, "magnetic_order": "none"}, "notes_on_the_results": {"notes": ["Every transition is moved up by 0.49 eV, which without the coupling would make the least direct gap 4.11 eV, as in HSE06. The coupling narrows r²SCAN's least direct gap by 0.32 eV, to 3.30 eV, which the shift makes 3.79 eV. It narrows r²SCAN's band gap by 0.32 eV, and the same change turns the 4.07 eV in HSE06 into 3.75 eV.", "The polarisations' onsets lie close together: their spread, from where one reaches 1 per μm to where all do, is 0.03 eV.", "Up to 11 eV, the mean ε₂, smoothed by 0.1 eV, has peaks of 7.4 at 6.3 eV and 7.3 at 6.9 eV.", "Without the coupling, by the same functional and shift, absorption would reach 1 per μm at 4.20 eV, which is 0.13 eV above its band gap of 4.07 eV; the index at 589 nm would be 2.22; the Abbe number would be 20.9; a film's efficiency would be 0.0%."]}, "run_times": {"this_property": ["r²SCAN single point, 2 runs (8 atoms): 6 s (72 k-points) and 8 s (225 k-points) on 4 vCPUs (Intel Xeon).", "r²SCAN single point with band energies, 2 runs (8 atoms, 72 k-points): 10 s (bands at 56 k-points) and 10 s (bands at 15 k-points) on 4 vCPUs (Intel Xeon).", "HSE06 single point with band energies (8 atoms, 36 k-points, bands at 2 k-points): 13 s on 16 vCPUs (Intel Xeon).", "r²SCAN+SOC single point with band energies (8 atoms, 72 k-points, with a search for the band edges over many further k-points): 10 s on 16 vCPUs (Intel Xeon).", "r²SCAN+SOC single point with independent-particle optics (8 atoms, 98 k-points, 12,250-point k-mesh for the optics, 152 bands): 8.5 min on 16 vCPUs (Intel Xeon).", "r²SCAN single point with independent-particle optics (8 atoms, 98 k-points, 12,250-point k-mesh for the optics, 76 bands): 69 s on 16 vCPUs (Intel Xeon).", "r²SCAN single point with independent-particle optics (8 atoms, 98 k-points, 76 bands, k·p interpolation between the k-points): 26 s on 4 vCPUs (Intel Xeon).", "Together these used 2.7 vCPU-hours."]}}